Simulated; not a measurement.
{"formula": "KSb4F13", "space_group": "I4/m", "property": "Bader charges", "method": {"name": "r²SCAN+rVV10, with Bader's analysis of the density", "program": "our DFT code", "known_error": "In our tests on over 100 crystals, our DFT code's and VASP's mean charges of an element differed by 0.01 e in the median, and by about 0.3 e at most, in perchlorates, where our DFT code's match a calculation with all the electrons."}, "notes": ["Sites are numbered by element in the order of the structure's list, and are given only where an element's atoms differ by 0.05 e or more.", "A Bader charge is not an oxidation state: in a salt it's usually smaller, and in an alloy it also counts how the atoms share the space.", "Our own script averages the atoms' charges, and gives any maximum of the density on a bond between two like atoms of a non-metal or metalloid to those atoms.", "The values leave out spin–orbit coupling.", "The remaining notes are on the crystal's structure and ground state.", "A real form can lie above another if it is made at high pressure or temperature. DFT can also misrank two forms, as r²SCAN puts rutile above anatase, and hcp Co above bcc.", "The gap of a halide in r²SCAN+rVV10 is typically 25 to 35% too narrow, by our tests."], "caution": "The crystal's structure or ground state is in some doubt; see the notes after the results.", "values": {"mean_charges_e": {"K": 0.9, "Sb": 2.22, "F": -0.75}, "charges_of_unlike_sites_e": {"F1": -0.81, "F2": -0.76, "F3": -0.74}, "mean_basin_volumes_Å3": {"K": 17.2, "Sb": 17.8, "F": 14.2}}, "structure": {"cell": {"a": 9.913, "c": 5.556}, "sites": [["K", "2a", 0, 0, 0], ["Sb", "8h", 0.2256, 0.4944, 0], ["F", "2b", 0, 0, 0.5], ["F", "8h", 0.0683, 0.6178, 0], ["F", "16i", 0.1123, 0.2041, 0.2516]], "relaxed_in": "r²SCAN+rVV10", "starting_structure": "a calculated one from the Materials Project"}, "ground_state": {"method": "r²SCAN+rVV10", "program": "our DFT code", "energy_above_hull_meV_per_atom": 63, "magnetic_order": "none"}, "notes_on_the_results": {"notes": ["The remaining notes are on the crystal's structure and ground state.", "The crystal lies 63 meV per atom above another structure of this formula, one from the Materials Project in space group I-4."]}, "run_times": {"this_property": ["Our DFT code, r²SCAN+rVV10 single point with Bader charges (18 atoms, 160 k-points): 13 s on 16 vCPUs (AMD EPYC)."]}}